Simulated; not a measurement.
{"formula": "Cs3SbS4", "space_group": "Pnma", "property": "band gap under pressure", "method": {"name": "r²SCAN+rVV10, from cells of slightly less and more volume with the shape and atoms relaxed, at 0 K", "program": "dft", "known_error": "In our tests of r²SCAN on nine mostly stiff crystals without moments, the gap's dE/d ln V was on average 1.0 eV from the measured one and its dE/dP 7 meV per GPa, though a soft crystal's error per GPa can be many times that."}, "notes": ["The slopes leave out spin–orbit coupling, which can change them.", "The remaining notes are on the crystal's structure and ground state.", "The gap in r²SCAN+rVV10 is typically 20 to 30% too narrow, by our tests."], "caution": "The crystal's structure or ground state is in some doubt; see the notes after the results.", "values": {"gap_slope_with_pressure_meV_per_GPa": 69.3, "gap_slope_with_log_volume_eV": -1.2, "least_direct_gap_slope_with_log_volume_eV": -1.2, "hydrostatic_bulk_modulus_GPa": 17.3}, "structure": {"cell": {"a": 9.886, "b": 11.59, "c": 9.983}, "sites": [["Cs", "4c", 0.1503, 0.25, 0.0889], ["Cs", "8d", 0.0461, 0.5403, 0.2973], ["Sb", "4c", 0.2253, 0.25, 0.5208], ["S", "4c", 0.0081, 0.25, 0.4247], ["S", "4c", 0.2026, 0.25, 0.7541], ["S", "8d", 0.1606, 0.5823, 0.9572]], "relaxed_in": "r²SCAN+rVV10", "starting_structure": "a measured one from the Crystallography Open Database"}, "ground_state": {"method": "r²SCAN+rVV10", "program": "dft", "energy_above_hull_meV_per_atom": 0, "band_gap_eV": 2.69, "band_gap_with_spin_orbit_eV": 2.69, "magnetic_order": "none"}, "notes_on_the_results": {"notes": ["With 2% less and more volume (steps of 0.02 in ln V), and the shape and atoms relaxed, the pressure changes by +0.36 and −0.33 GPa, which is a bulk modulus of 17.3 GPa. Each 1% of volume changes a by 0.31%, b by 0.34% and c by 0.35%.", "The r²SCAN+rVV10 gap changes by +23 meV when squeezed and by −24 meV when stretched, so dE/d ln V is −1.20 eV and dE/dP is 69.3 meV per GPa.", "The gap stays direct, so the least direct gap has nearly the same slope.", "The remaining notes are on the crystal's structure and ground state.", "Learned potentials relaxed some other structures of this formula and put them higher, and DFT didn't calculate them, so one may still be lower."]}, "run_times": {"this_property": ["r²SCAN+rVV10 relaxation in a fixed cell, 6 runs (32 atoms, 36 k-points): from 15 s to 51 s (both of those: 3 steps) on 16 vCPUs, summing to 3.2 min.", "r²SCAN+rVV10 single point with band energies, 3 runs (32 atoms, 8 k-points, bands at 64 k-points): 39 to 58 s each on 16 vCPUs (Intel Xeon), summing to 2.4 min.", "Together these used 90 vCPU-minutes."]}}